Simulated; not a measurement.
{"formula": "TlCuSc2S4", "space_group": "Cmcm", "property": "band gap", "method": {"name": "HSE06, without phonons or spin–orbit coupling, but for the values that name the coupling", "program": "dft", "known_error": "In our tests on 80 compounds of Cu or Ag, HSE06 missed the measured gap by 0.35 eV on average, and was usually too narrow."}, "notes": ["The change that spin–orbit coupling makes to the gap is from HSE06 made self-consistent with it.", "Coordinates of k are in the reciprocal axes of the conventional cell."], "structure": {"cell": {"a": 3.776, "b": 13.07, "c": 13.286}, "sites": [["Tl", "4c", 0, 0.1105, 0.25], ["Cu", "4c", 0, 0.8305, 0.25], ["Sc", "8f", 0, 0.3675, 0.0638], ["S", "4a", 0, 0, 0], ["S", "4c", 0, 0.4289, 0.25], ["S", "8f", 0, 0.2589, 0.6032]], "relaxed_in": "r²SCAN", "starting_structure": "a calculated one from the Alexandria database"}, "values": {"band_gap_eV": 1.27, "gap_type": "indirect", "valence_top_at": "Γ", "conduction_bottom_at": "zone-boundary point k = (0, 1, 0)", "least_direct_gap_eV": 1.53, "least_direct_gap_at": "Γ", "band_gap_with_spin_orbit_eV": 1.26, "least_direct_gap_with_spin_orbit_eV": 1.52}, "ground_state": {"method": "r²SCAN", "program": "dft", "energy_above_hull_meV_per_atom": 24, "band_gap_eV": 0.68, "band_gap_with_spin_orbit_eV": 0.67, "magnetic_order": "none"}, "run_times": {"this_property": ["HSE06 single point with band energies (16 atoms, 40 k-points, bands at 2 k-points): 14 s on 16 vCPUs (AMD EPYC).", "HSE06 single point (16 atoms, 12 k-points): 6 s on 16 vCPUs (AMD EPYC).", "HSE06+SOC single point (16 atoms, 12 k-points): 55 s on 16 vCPUs (Intel Xeon).", "Together these used 20 vCPU-minutes."]}}